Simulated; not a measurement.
{"formula": "Li4RuIrO6", "space_group": "C2", "property": "magnetic ground state among collinear orders", "method": {"name": "r²SCAN", "program": "dft", "known_error": "On insulators without a U in our tests, it told rightly whether a magnet has a net moment or is an antiferromagnet in 124 of 135, missed measured ordered moments by 0.4 μB on average, and gave an order to 9 of 22 that really have none. Its competing phases and elements may have used any of our builds. Put on one zero, their energies agreed within 0.13 meV per atom in nine of ten, but about one magnetic run in fifty ended in another state."}, "notes": ["The moments are spins alone, and a site's is that within a sphere whose radius is about 0.4 of its atom's shortest bond. That holds only a third to three quarters of a 4d or 5d ion's spin.", "A label such as O1 counts that element's sites, in the structure's order.", "The values with spin–orbit coupling rest on a further run, with no atom moved and the spins started along c. All the others leave it out.", "The ground state's two gaps alone don't show whether spin–orbit coupling has inverted the bands.", "With spin–orbit coupling a gap in r²SCAN is usually too narrow, unless the bands are inverted, so it needn't be nearer the real one than the gap without.", "The magnetic orders were compared without spin–orbit coupling, which is strong on Ru and Ir, and can change which is lowest."], "caution": "Some of these results are doubtful; see the notes after them.", "values": {"magnetic_order": "antiferromagnetic", "kind_of_order_is_decided_in_this_method": true, "net_moment_μB_per_formula_unit": 0.0, "site_moments_μB": {"Ru": [1.42, -1.42], "Ir": [0.34, -0.34], "O1": [0.1, -0.1], "O2": [0.11, -0.11], "O3": [0.11, -0.11]}, "with_spin_orbit": {"sizes_of_spin_moments_μB": {"Ru": 1.39, "Ir": 0.32}}, "without_it_on_the_same_k_points": {"sizes_of_spin_moments_μB": {"Ru": 1.42, "Ir": 0.34}}, "list_of_orders": [{"order": "the ground state's order (spins opposed in none of the Ru–Ru pairs at 5.05 Å, all at 5.12 Å and all at 5.90 Å)", "energy_meV_per_magnetic_atom": -1.4}, {"order": "parallel spins", "energy_meV_per_magnetic_atom": 0}, {"order": "spins opposed in 2/3 of the Ru–Ru pairs at 5.05 Å, all at 5.12 Å and all at 5.90 Å", "energy_meV_per_magnetic_atom": 0.9}, {"order": "spins opposed in 2/3 of the Ru–Ru pairs at 5.05 Å, none at 5.12 Å and all at 5.90 Å", "energy_meV_per_magnetic_atom": 2.4}]}, "structure": {"cell": {"a": 5.054, "b": 8.748, "c": 5.123, "beta": 109.17}, "sites": [["Li", "2a", 0, 0, 0], ["Li", "2a", 0, 0.3185, 0], ["Li", "2a", 0, 0.6582, 0], ["Li", "2b", 0, 0.1585, 0.5], ["Ru", "2b", 0, 0.8254, 0.5], ["Ir", "2b", 0, 0.4918, 0.5], ["O", "4c", 0.2381, 0.6626, 0.7381], ["O", "4c", 0.2435, 0.9854, 0.7373], ["O", "4c", 0.2444, 0.8271, 0.2644]], "relaxed_in": "r²SCAN", "starting_structure": "a calculated one from the Open Quantum Materials Database"}, "ground_state": {"method": "r²SCAN", "program": "dft", "energy_above_hull_meV_per_atom": 17}, "notes_on_the_results": {"notes": ["By their coarse meshes of k-points, the list's energies can be several meV off.", "Spins are parallel out to 5.05 Å, and opposed in all of the Ru–Ru pairs at 5.12 Å and in all at 5.90 Å. The spins form alternating (001) layers, 4.8 Å apart.", "This is the lowest state found from nine collinear starts. The list's distances and energies, per Ru, are from rougher runs with fewer k-points, on the structure relaxed from parallel spins. With the full k-points, and relaxed only where that promised a gain, this state lies 1.4 meV per Ru below parallel spins. Relaxing this order promised next to no gain, so its structure is the one to which the parallel start relaxed. The list leaves out further states, from +3.2 up.", "Without a U, the gap in r²SCAN of a compound with moments on an open d shell can be several times too narrow."]}}